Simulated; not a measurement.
{"formula": "YScTe2", "space_group": "R-3m", "property": "relaxed structure and formation energy", "method": {"name": "r²SCAN+rVV10", "program": "dft", "known_error": "On compounds with a large volume per atom in our tests, it missed measured formation enthalpies by 0.06 eV per atom and volumes by 1.7% on average. Its competing phases and elements may have used any of our builds. Put on one zero, their energies agreed within 0.13 meV per atom in nine of ten, but about one magnetic run in fifty ended in another state."}, "notes": ["A learned potential took the relaxation's first steps, and DFT finished it. No distortion of lower symmetry was looked for, except any that an order of spins or orbitals brings, so the crystal may be unstable against one.", "The values with spin–orbit coupling rest on a further run, with no atom moved. All the others leave it out.", "The hull is built from a list of measured and predicted phases of these elements, in the same method. Most of those were relaxed by a learned potential and then loosely by DFT, which in a few left the potential's cell as it was.", "In our tests the cohesive energies of 22 transition metals missed by 0.4 eV per atom on average, and a compound carries its elements' errors in proportion.", "The states at the Fermi level are averaged over about 0.1 eV.", "The formation energy is relative to hcp Y (ferromagnetic in r²SCAN+rVV10, unlike the real metal; the moments lower that metal by about 40 meV per Y atom), hcp Sc (ferromagnetic in r²SCAN+rVV10, unlike the real metal; the moments lower that metal by about 40 meV per Sc atom) and trigonal Te."], "values": {"formation_energy_eV_per_atom": -1.412, "energy_above_hull_meV_per_atom": 59, "cohesive_energy_eV_per_atom": 4.8, "band_gap_eV": 0.0, "states_at_fermi_level_per_eV_per_atom": 0.66, "unenhanced_sommerfeld_coefficient_mJ_per_K2_per_mol_of_atoms": 1.55, "density_g_per_cm3": 5.98, "volume_Å3_per_atom": 27.02, "magnetic_order": "none", "list_of_orders": [{"order": "parallel spins (0.2 μB on Sc)", "energy_meV_per_magnetic_atom": -3.2}, {"order": "no moments", "energy_meV_per_magnetic_atom": 0}], "formation_energy_with_spin_orbit_eV_per_atom": -1.402, "band_gap_with_spin_orbit_eV": 0.0, "states_at_fermi_level_with_spin_orbit_per_eV_per_atom": 0.66, "dimensions_of_bonding": 3, "is_polar": false, "nearest_neighbours_Å": {"Sc–Te": 2.94, "Y–Te": 3.06}, "neighbours": {"Y": "6 Te at 3.06 Å [YTe₆ octahedron]", "Sc": "6 Te at 2.94 Å [ScTe₆ octahedron]", "Te": "3 Sc at 2.94 Å and 3 Y at 3.06 Å"}, "lowest_mixture_of_other_formulas": [{"formula": "ScTe", "space_group": "P6_3/mmc", "share_of_atoms": 0.5, "formation_energy_eV_per_atom": -1.363, "structure_is_from": "the Materials Project"}, {"formula": "YTe", "space_group": "P6_3/mmc", "share_of_atoms": 0.5, "formation_energy_eV_per_atom": -1.578, "structure_is_by_analogy": true}], "energy_above_that_mixture_meV_per_atom": 59}, "structure": {"cell": {"a": 4.242, "c": 20.806}, "sites": [["Y", "3a", 0, 0, 0], ["Sc", "3b", 0, 0, 0.5], ["Te", "6c", 0, 0, 0.245]], "relaxed_in": "r²SCAN+rVV10", "before_relaxation": {"source": "a calculated one from the Alexandria database", "space_group": "R-3m", "cell": {"a": 4.265, "c": 20.925}, "sites": [["Y", "3a", 0, 0, 0], ["Sc", "3b", 0, 0, 0.5], ["Te", "6c", 0, 0, 0.2448]]}}, "notes_on_the_results": {"notes": ["Through its 6 Te, Y shares edges with 6 Y and 6 Sc, and corners with 6 Sc. Through its 6 Te, Sc shares edges with 6 Y and 6 Sc, and corners with 6 Y.", "Another structure of this formula, one from OQMD in space group P-3m1, lies 45 meV per atom below the crystal. That structure has a formation energy of −1.457 eV per atom and 27.3 Å³ per atom, and is listed with 4 atoms in its primitive cell. On its own mesh of k-points, that structure's gap is zero in r²SCAN+rVV10.", "The YTe in the mixture lies 35 meV per atom below a measured form, which is in space group Fm-3m (COD 9008769).", "This is the lowest state found from six collinear starts. The list's distances and energies, per Sc, are from rougher runs with fewer k-points, on the structure relaxed from parallel spins. The differences below zero are too small for those runs to tell, and the lowest had no final run."]}, "run_times": {"relaxation_and_ground_state": ["The learned potential PET-MAD, first guess at the structure, which DFT may not use (4 atoms): 11 s on 4 vCPUs (Intel Xeon).", "r²SCAN+rVV10 single point, 8 runs: from 10 s (4 atoms, 320 k-points, light settings) to 26 s (8 atoms, 169 k-points, spin-polarised, light settings) on 4 vCPUs (Intel Xeon), summing to 1.9 min.", "r²SCAN+rVV10 single point, 2 runs (8 atoms, spin-polarised, light settings): 17 s (160 k-points) and 18 s (196 k-points) on 16 vCPUs (Intel Xeon).", "r²SCAN+rVV10 relaxation, 7 runs (4 atoms): from 11 s (392 k-points, spin-polarised, 5 steps) to 28 s (2,048 k-points, spin-polarised, 5 steps) on 16 vCPUs (Intel Xeon), summing to 2.2 min.", "r²SCAN+rVV10 single point with band energies (4 atoms, 500 k-points, bands at 213 k-points): 16 s on 4 vCPUs (Intel Xeon).", "r²SCAN+rVV10 single point with density of states (4 atoms, 1,372 k-points): 18 s on 4 vCPUs (Intel Xeon).", "r²SCAN+rVV10+SOC single point with density of states (4 atoms, 1,372 k-points): 18 s on 16 vCPUs (Intel Xeon).", "Together these used 60 vCPU-minutes."]}}